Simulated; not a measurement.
{"property": "cleavage", "host": "TiN", "host_structure": "rock-salt", "plane": "(1 1 1)", "series": ["The cleavage of rock-salt TiN", "The cleavage of rock-salt crystals on (1 1 1)"], "definition": "The work of separation is the energy to part the crystal at a cut, per unit area, and so is the sum of the two new faces' energies. The rigid one moves the two sides apart with no atom relaxed, and the traction is its slope with the opening. The cut is the one with the lowest relaxed work that was found in the plane's own cell, and the lowest work also counts any wider cell that was searched. Griffith's toughness is the stress intensity at which a sharp mode-I crack on this plane releases the lowest work, by anisotropic elasticity in plane strain. It is given as a range over the directions of the crack's front. It leaves out lattice trapping and plastic flow, so a ductile metal's real toughness is far higher. The z axis is the plane's normal, so a slab's upper face is (1 1 1).", "method": "r²SCAN in VASP 6.6.1 (a patched build), on 14 atoms that are 17.1 Å thick, in a cell of 2.99 × 2.99 Å at 60°, with about 12.5 Å of vacuum once they're apart. The learned potential PET-MAD ranked 1 cut of the plane's own cell, and searched the lowest for other forms, in 58 relaxations from shakes and bursts of heat. It searched 1 doubled cell and the 2×2 one likewise, for reconstructions and stepped cuts, in 932 more. r²SCAN then relaxed the starts that are listed, and every value and structure here is DFT's. No atom was added or removed, and a reconstruction of a longer period would be missed. Forms in which N or O pairs as in a molecule were left out, where there was any other. Proposed forms in which a layer peels off were left out, since in a metastable crystal they begin another phase. So were clean faces on which the search's heat or hard shakes had put an atom on another element's site, or sunk one metal below another, which takes diffusion. The slab's middle, with 4 of its atoms, was held as in the crystal. The rest was relaxed on 100 k-points, and the energy is on 243 k-points, with Methfessel–Paxton smearing of 0.2 eV and, where its faces differ, a dipole correction. A relaxation had that only if the slab has a gap and its two vacuum levels differ by over 1 eV. The closed cell has the same points in the plane, and its cut was opened by lengthening its third vector, with fewer points along that as it opens, which can move the curve's tail by up to 3% of the work. All values are from plane waves to 600 eV and the PAW datasets Ti_sv_GW and N_GW_new. Stresses were corrected for the basis's Pulay stress. Moments, parallel on each face, were tried on any d elements among the atoms that lose bonds, and then also on any C or N that loses about three or more. A magnetic state is given if it's over 4 meV lower, so where moments are just setting in, a traction can be too high by a few per cent of the peak. PBEsol, RPBE and r²SCAN+rVV10 repeated the key energies, and the traction at r²SCAN's peak, as single points on its structures, strained to their own lattices, but for r²SCAN+rVV10, which is on r²SCAN's. The other functionals had the starting moments of r²SCAN's magnetic states, and tried no others. Bader's charges are from critic2. Neighbours are listed out to 2.58 Å, or to 1.22 times the nearest one's distance if that is more, and gaps are those on the k-mesh. There is no spin–orbit coupling, zero-point motion or temperature.", "known_errors": "The main method missed its check against published measurements, most of them taken from abstracts or at second hand: Griffith's toughness was off by 64% (1.3 MPa√m) at the median of 12 measured planes of metallic crystals, and too low in 9, as plastic flow adds to the real one, and the order was right in 60% of the pairs whose measurements differ by over 30%. The plane of lowest toughness was one that is seen to cleave most readily in 36 of 47 crystals. In a sample of planes, a finer k-mesh or a thicker slab moved the work by under 1%, but by 3% where a face reconstructs deeply. Single points in a second code, our DFT code, on the same structures gave most works within 2%, and all within about 4%. With dispersion a slab still attracts its images: twice the vacuum raised such functionals' works by up to 0.013 J/m², which is 3% of a layered crystal's. A harder search of the wider cells was then added wherever a wider form competes, except in metallic elements, but such a plane may have a still lower one. The traction is that of the cut of the lowest rigid work, and on the learned potential another cut's peak is over 10% lower in 4% of planes.", "doubts": ["Some of these results are doubtful; see the notes after them."], "rigid_work_of_separation_J_per_m2": {"r2SCAN": 10.55, "PBEsol": 10.62, "RPBE": 8.98, "r2SCAN+rVV10": 11.16}, "relaxed_work_of_separation_J_per_m2": {"r2SCAN": 7.08, "PBEsol": 7.69, "RPBE": 5.97, "r2SCAN+rVV10": 7.72}, "relaxed_work_of_separation_in_a_wider_cell_J_per_m2": {"r2SCAN": 5.58, "PBEsol": 5.88, "RPBE": 4.19, "r2SCAN+rVV10": 6.31}, "agreement_on_the_lowest_work": "The methods span 2.12 J/m², or 39% of their mean size.", "peak_traction_GPa": {"r2SCAN": 67.7, "PBEsol": 68.4, "RPBE": 58.7, "r2SCAN+rVV10": 69.4}, "agreement_on_the_traction": "The methods span 10.7 GPa, or 16% of their mean size.", "opening_at_the_peak_r2SCAN_ang": 0.67, "Griffith_toughness_r2SCAN_MPa_sqrt_m": [1.7, 1.71], "stiffness_along_the_normal_r2SCAN_GPa": 542, "cut": {"bonds_broken_in_the_cell": "3 Ti–N of 2.12 Å", "outermost_atoms": "1 N on the upper face and 1 Ti on the lower", "gap_between_its_atomic_planes_ang": 1.22, "bonds_broken_per_nm2": 38.7, "rigid_work_per_broken_bond_r2SCAN_eV": 1.7}, "perfect_crystal_r2SCAN": {"space_group": "Fm-3m (225)", "conventional_cell_to_which_the_indices_refer": {"a_ang": 4.231}, "atoms": [{"element": "Ti", "neighbours_ang": "6 N at 2.116", "bader_charge_e": 1.82}, {"element": "N", "neighbours_ang": "6 Ti at 2.116", "bader_charge_e": -1.82}]}, "rigid_opening_r2SCAN": {"columns": ["opening_ang", "energy_J_per_m2", "traction_GPa", "largest_moment_muB"], "rows": ["0 | 0.0 | -0.03 | –", "0.15 | 0.245 | 30.6 | –", "0.3 | 0.869 | 51.0 | –", "0.45 | 1.731 | 62.4 | –", "0.6 | 2.712 | 67.2 | –", "0.67 | 3.186 | 67.7 | –", "0.8 | 4.062 | 66.4 | –", "1.05 | 5.639 | 58.5 | –", "1.4 | 7.394 | 39.3 | 0.57", "1.9 | 8.795 | 19.6 | 0.7", "2.6 | 9.703 | 7.77 | 0.61", "3.6 | 10.15 | 2.23 | 0.55", "apart | 10.546 | – | 0.51"]}, "starts_on_the_coarser_mesh_r2SCAN": [{"start": "the rigid cut", "work_J_per_m2": 7.23}, {"start": "a trial of moments", "work_J_per_m2": 7.08, "ended": "as the one given"}, {"start": "a trial of moments that has some on C or N", "work_J_per_m2": 7.08}, {"start": "a shake of the best", "work_J_per_m2": 7.08}, {"start": "the potential's lowest", "cells": 4, "cut": "another, which is stepped", "work_J_per_m2": 5.69}, {"start": "the potential's lowest", "cells": 2, "cut": "another, which is stepped", "work_J_per_m2": 6.29}, {"start": "the potential's lowest", "cells": 4, "cut": "another, which is stepped", "work_J_per_m2": 5.58, "ended": "as the one given"}], "relaxed_slab_r2SCAN": {"work_function_eV": {"upper_face": 6.91, "lower_face": 4.51}, "moment_muB_per_cell": 0.68, "outermost_atoms_of_the_upper_face": [{"element": "N", "depth_ang": 0.0, "moved_outwards_ang": -0.23, "moved_sideways_ang": 0.0, "neighbours_ang": "3 Ti at 1.887", "bader_charge_e": -1.34, "moment_muB": 0.0}, {"element": "Ti", "depth_ang": 0.76, "moved_outwards_ang": 0.23, "moved_sideways_ang": 0.0, "neighbours_ang": "3 N at 1.887, 3 N at 2.312", "bader_charge_e": 2.0, "moment_muB": 0.0}, {"element": "N", "depth_ang": 2.3, "moved_outwards_ang": -0.08, "moved_sideways_ang": 0.0, "neighbours_ang": "3 Ti at 2.062, 3 Ti at 2.312", "bader_charge_e": -1.7, "moment_muB": 0.0}], "outermost_atoms_of_the_lower_face": [{"element": "Ti", "depth_ang": 0.0, "moved_outwards_ang": -0.08, "moved_sideways_ang": 0.0, "neighbours_ang": "3 N at 2.058", "bader_charge_e": 1.03, "moment_muB": 0.41}, {"element": "N", "depth_ang": 1.12, "moved_outwards_ang": 0.02, "moved_sideways_ang": 0.0, "neighbours_ang": "3 Ti at 2.058, 3 Ti at 2.112", "bader_charge_e": -1.93, "moment_muB": -0.01}, {"element": "Ti", "depth_ang": 2.33, "moved_outwards_ang": 0.03, "moved_sideways_ang": 0.0, "neighbours_ang": "3 N at 2.112, 3 N at 2.132", "bader_charge_e": 1.79, "moment_muB": -0.1}], "structure": {"cell_ang": [[2.992, 0.0, 0.0], [1.496, 2.591, 0.0], [0.0, 0.0, 28.4]], "atoms_ang": ["Ti 1.496 0.864 6.334", "N 0.000 0.000 7.453", "Ti 2.992 1.727 8.667", "N 1.496 0.864 9.916", "Ti 4.488 2.591 11.163", "N 2.992 1.727 12.358", "Ti 5.984 3.455 13.579", "N 4.488 2.591 14.801", "Ti 7.480 4.319 16.022", "N 5.984 3.455 17.243", "Ti 8.976 5.182 18.477", "N 7.480 4.319 19.603", "Ti 10.472 6.046 21.140", "N 8.976 5.182 21.899"]}}, "slab_in_the_wider_cell_r2SCAN": {"cell": "5.98 × 5.98 Å at 60°", "sort": "a stepped cut, which shares the atoms otherwise between the sides", "work_function_eV": {"upper_face": 5.38, "lower_face": 2.04}, "outermost_atoms_of_the_upper_face": [{"element": "N", "depth_ang": 0.0, "neighbours_ang": "3 Ti at 1.929", "bader_charge_e": -1.4}, {"element": "N", "depth_ang": 0.33, "neighbours_ang": "3 Ti at 1.957", "bader_charge_e": -1.63}, {"element": "Ti", "depth_ang": 1.03, "neighbours_ang": "1 N at 1.929, 1 N at 1.957, 2 N at 2.007", "bader_charge_e": 1.82}, {"element": "N", "depth_ang": 2.15, "neighbours_ang": "2 Ti at 2.007, 2 Ti at 2.118, 1 Ti at 2.152", "bader_charge_e": -1.73}, {"element": "N", "depth_ang": 2.16, "neighbours_ang": "2 Ti at 2.007, 2 Ti at 2.119, 1 Ti at 2.152", "bader_charge_e": -1.73}], "outermost_atoms_of_the_lower_face": [{"element": "Ti", "depth_ang": 0.0, "neighbours_ang": "3 N at 1.860", "bader_charge_e": 1.69}, {"element": "N", "depth_ang": 0.9, "neighbours_ang": "1 Ti at 1.859, 3 Ti at 2.098", "bader_charge_e": -1.59}, {"element": "N", "depth_ang": 0.9, "neighbours_ang": "1 Ti at 1.861, 3 Ti at 2.095", "bader_charge_e": -1.6}, {"element": "Ti", "depth_ang": 1.93, "neighbours_ang": "3 N at 2.097, 3 N at 2.184", "bader_charge_e": 1.93}, {"element": "Ti", "depth_ang": 2.16, "neighbours_ang": "3 N at 2.074, 2 N at 2.097", "bader_charge_e": 1.62}], "structure": {"cell_ang": [[5.984, 0.0, 0.0], [2.992, 5.182, 0.0], [0.0, 0.0, 30.8]], "atoms_ang": ["Ti 1.496 0.863 6.598", "Ti 4.489 4.329 8.763", "Ti 5.994 1.722 8.763", "Ti 7.479 4.318 8.527", "N 0.087 0.050 7.499", "N 1.496 2.490 7.501", "N 2.905 0.050 7.501", "N 6.000 3.464 9.887", "Ti 2.982 1.721 8.762", "Ti 6.005 5.171 11.110", "Ti 7.481 2.614 11.110", "Ti 8.957 5.171 11.112", "N 1.495 0.863 9.932", "N 2.976 3.464 9.887", "N 4.489 0.845 9.887", "N 7.480 4.318 12.348", "Ti 4.488 2.591 11.118", "Ti 7.480 6.046 13.579", "Ti 8.976 3.455 13.579", "Ti 10.472 6.046 13.579", "N 2.991 1.726 12.349", "N 4.489 4.321 12.352", "N 5.987 1.727 12.352", "N 8.976 5.182 14.801", "Ti 5.984 3.455 13.579", "Ti 8.976 6.910 16.022", "Ti 10.472 4.318 16.022", "Ti 11.968 6.910 16.022", "N 4.488 2.591 14.801", "N 5.984 5.182 14.801", "N 7.480 2.591 14.801", "N 10.472 6.046 17.244", "Ti 7.480 4.318 16.022", "Ti 10.469 7.774 18.488", "Ti 11.967 5.178 18.488", "Ti 13.466 7.774 18.487", "N 5.984 3.455 17.244", "N 7.480 6.046 17.244", "N 8.976 3.455 17.244", "N 11.968 6.909 19.696", "Ti 8.976 5.182 18.498", "Ti 11.968 8.557 20.883", "Ti 13.395 6.086 20.883", "Ti 14.960 8.637 20.824", "N 7.494 4.326 19.687", "N 8.976 6.892 19.688", "N 10.457 4.327 19.688", "N 13.487 7.786 22.143", "Ti 10.541 6.085 20.882", "Ti 13.550 9.451 23.263", "Ti 14.960 7.008 23.263", "Ti 16.369 9.450 23.263", "N 8.975 5.181 23.964", "N 10.448 7.786 22.143", "N 11.967 5.155 22.143", "N 14.959 8.636 24.298"]}}, "notes_on_the_results": {"doubts": ["r²SCAN gave the host's atoms at the faces moments of up to 0.51 μB, though the crystal isn't a magnet. It tends to overstate metals' magnetism."]}, "run_times": ["r²SCAN relaxation of the crystal, in VASP (2 atoms): 165 s on 16 vCPUs (AMD EPYC).", "a search of cuts and their faces on the learned potential PET-MAD (14 atoms): 105 s on 16 vCPUs (AMD EPYC).", "r²SCAN relaxation of a slab, in VASP, 3 runs (14 atoms): 594 to 1,712 s each on 16 vCPUs (AMD EPYC).", "r²SCAN relaxation of a slab, from a shake, in VASP (14 atoms): 2,722 s on 16 vCPUs (AMD EPYC).", "r²SCAN single point of the closed cell, in VASP (14 atoms): 235 s on 16 vCPUs (Intel Xeon).", "r²SCAN single point of a slab, in VASP, 3 runs (14 atoms): 747 to 1,478 s each on 16 vCPUs (AMD EPYC).", "r²SCAN single point of a partly opened cut, in VASP, 11 runs (14 atoms): 362 to 1,612 s each on 16 vCPUs (AMD EPYC, Intel Xeon).", "PBEsol relaxation of the crystal, in VASP (2 atoms): 27 s on 16 vCPUs (AMD EPYC).", "PBEsol single point of the closed cell, in VASP (14 atoms): 190 s on 16 vCPUs (AMD EPYC).", "PBEsol single point of a slab, in VASP, 2 runs (14 atoms): 327 to 520 s each on 16 vCPUs (AMD EPYC, Intel Xeon).", "PBEsol single point of a partly opened cut, in VASP (14 atoms): 132 s on 16 vCPUs (AMD EPYC).", "RPBE relaxation of the crystal, in VASP (2 atoms): 20 s on 16 vCPUs (AMD EPYC).", "RPBE single point of the closed cell, in VASP (14 atoms): 222 s on 16 vCPUs (AMD EPYC).", "RPBE single point of a slab, in VASP, 2 runs (14 atoms): 473 to 597 s each on 16 vCPUs (AMD EPYC).", "RPBE single point of a partly opened cut, in VASP (14 atoms): 141 s on 16 vCPUs (AMD EPYC).", "r²SCAN+rVV10 single point of the closed cell, in VASP (14 atoms): 290 s on 16 vCPUs (AMD EPYC).", "r²SCAN+rVV10 single point of a slab, in VASP, 2 runs (14 atoms): 865 to 1,303 s each on 16 vCPUs (AMD EPYC).", "r²SCAN+rVV10 single point of a partly opened cut, in VASP (14 atoms): 385 s on 16 vCPUs (AMD EPYC).", "a search of faces in a wider cell on the learned potential PET-MAD, 4 runs (28 to 56 atoms): 337 to 2,184 s each on 16 vCPUs (AMD EPYC).", "r²SCAN relaxation of a slab, in VASP, 5 runs (28 to 56 atoms): 1,089 to 5,948 s each on 32 vCPUs (AMD EPYC).", "r²SCAN trial of moments, in VASP, 4 runs (56 atoms): 4,833 to 5,445 s each on 32 vCPUs (AMD EPYC).", "r²SCAN single point of a slab, in VASP, 2 runs (56 atoms): 8,443 to 8,675 s each on 32 vCPUs (AMD EPYC).", "PBEsol single point of a slab, in VASP, 3 runs (56 atoms): 3,483 to 4,604 s each on 32 vCPUs (AMD EPYC, Intel Xeon).", "RPBE single point of a slab, in VASP, 2 runs (56 atoms): 2,612 to 6,232 s each on 32 vCPUs (AMD EPYC).", "r²SCAN+rVV10 single point of a slab, in VASP, 2 runs (56 atoms): 10,165 to 12,944 s each on 32 vCPUs (Intel Xeon).", "r²SCAN phonons and stiffness of the unstrained crystal, in VASP (32 atoms): 1,745 s on 32 vCPUs (AMD EPYC)."]}